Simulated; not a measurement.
{"formula": "Y2FeNpO8", "space_group": "Cmmm", "property": "refractive index and optical absorption", "method": {"name": "r²SCAN+U by independent particles, moved to HSE06's gap, without excitons, local fields, phonons or spin–orbit coupling", "program": "dft", "known_error": "We have no test on magnets, and in our tests on 54 other crystals with direct gaps over 1.2 eV, it missed the refractive index measured below the gap by 3% on average."}, "notes": ["Spin–orbit coupling, which is left out, narrows the band gap by an estimated 0.18 eV, and may move the onsets by as much.", "The onsets share the error of HSE06's gap. In our tests on 44 magnetic insulators of 3d metals, HSE06 missed the measured gap, mostly an edge of absorption, by 0.7 eV on average, and was usually too wide.", "The remaining notes are on the crystal's structure and ground state.", "In our tests on oxides, the gap in r²SCAN with a U missed measured ones by 0.5 eV on average, and was about as often too wide as too narrow.", "With spin–orbit coupling a gap in r²SCAN+U is usually too narrow, so it needn't be nearer the real one than the gap without.", "r²SCAN+U can choose the wrong magnetic order, or give one to a crystal that really has none."], "caution": "Some of these results are doubtful; see the notes after them.", "values": {"refractive_index_at_long_wavelengths": 2.18, "electronic_permittivity": 4.75, "refractive_index_at_589_nm": 2.29, "refractive_index_at_589_nm_by_polarisation": {"along a": 2.31, "along b": 2.13, "along c": 2.43}, "birefringence_at_long_wavelengths": 0.251, "birefringence_at_589_nm": 0.297, "abbe_number": null, "onset_of_direct_absorption_at_1_per_μm_eV": 2.81, "onset_above_band_gap_eV": 0.14, "onset_of_direct_absorption_at_10_per_μm_eV": 3.62, "direct_absorption_at_589_nm_per_μm": 0, "efficiency_of_an_ideal_solar_cell_0.5_μm_thick_by_direct_absorption_percent": 6.2}, "structure": {"cell": {"a": 6.771, "b": 7.146, "c": 6.788}, "sites": [["Y", "4k", 0, 0, 0.2368], ["Fe", "2b", 0.5, 0, 0], ["Np", "2c", 0.5, 0, 0.5], ["O", "4g", 0.2202, 0, 0], ["O", "4h", 0.2071, 0, 0.5], ["O", "8n", 0, 0.3202, 0.2675]], "relaxed_in": "r²SCAN+U (U = 2.5 eV on Fe)", "starting_structure": "a calculated one from the Alexandria database"}, "ground_state": {"method": "r²SCAN+U", "program": "dft", "energy_above_hull_meV_per_atom": 123, "magnetic_order": "antiferromagnetic"}, "notes_on_the_results": {"notes": ["Every transition is moved up by 1.62 eV, which makes the least direct gap 2.70 eV, as in HSE06. The band gap in HSE06 is 2.67 eV, and without phonons nothing is absorbed between the two.", "The transition across r²SCAN+U's least direct gap is forbidden or nearly so: its Kane energy 2|p|²/m is under 0.01 eV. No transition at that point up to 3.0 eV higher has a mean Kane energy of 1 eV.", "The polarisations' onsets lie close together: their spread, from where one reaches 1 per μm to where all do, is 0.06 eV.", "Up to 10 eV, the mean ε₂, smoothed by 0.1 eV, has 5 peaks, of which the lowest in energy and the most prominent are 0.43 at 3.0 eV, 4.0 at 5.0 eV, 5.1 at 7.3 eV and 5.0 at 8.7 eV.", "The mean index rises by 0.1088 from 656 to 486 nm, for an Abbe number of 11.9, which doesn't count, since the crystal absorbs at or near those wavelengths.", "Sunlight (AM1.5G) offers 4.3 mA/cm² above the band gap of 2.67 eV, of which a film 500 nm thick on a mirror, with no reflection at its front, absorbs 2.9. With only the radiative loss of a perfect absorber with that gap, a film's efficiency would be 6.2%. That is as uncertain as the absorption near the edge.", "The shift exceeds the gap that it corrects, so the strength of the absorption near the edge is uncertain. Where that absorption is strong, the index is uncertain too, even at long wavelengths. In a magnet one shift for all transitions is crude, and those within an ion's own shell, which colour many such crystals, are missing. If p, d or f levels of Np form a band edge, spin–orbit coupling mixes them, which can brighten a weak or forbidden transition, though not one that parity forbids. r²SCAN+U misplaces the f levels of Np, so the transitions from or to them are unreliable."]}, "run_times": {"this_property": ["HSE06 single point with band energies (24 atoms, 30 k-points, bands at 8 k-points, spin-polarised): 15 min on 16 vCPUs (Intel Xeon).", "r²SCAN+U single point with independent-particle optics, 2 runs (24 atoms, 128 k-points, spin-polarised): 1.7 min (1 k-point for the optics, 85 empty bands) and 11 min (125 empty bands, k·p interpolation between the k-points) on 16 vCPUs.", "Together these used 7.5 vCPU-hours."]}}